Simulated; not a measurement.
{"formula": "Sr2Au6Ge3", "space_group": "P-62m", "property": "Mössbauer parameters", "of": {"nucleus": "197Au"}, "method": {"name": "r²SCAN", "program": "dft", "known_error": "Those of linear gold(I) were 11 to 38% too small, and those of square-planar gold(III) up to 1.9 mm/s off, most of all where the measured one is near zero."}, "notes": ["Spin–orbit coupling is left out, which can move the gradients at and beside Au. In our tests it moved some heavy elements' by next to nothing, and Bi's in Bi₂Se₃ by over half.", "The line was fitted to shifts from −1.47 to +2.45 mm/s, so one outside that range may be further off."], "values": {"sites": {"Au1": {"isomer_shift_mm_per_s": null, "quadrupole_splitting_mm_per_s": 1.78, "Vzz_1e21_V_per_m2": 16.7, "asymmetry": 0.19, "Vzz_axis": "at right angles to c"}, "Au2": {"isomer_shift_mm_per_s": null, "quadrupole_splitting_mm_per_s": 2.25, "Vzz_1e21_V_per_m2": 20.6, "asymmetry": 0.42, "Vzz_axis": "along c"}}}, "structure": {"cell": {"a": 7.833, "c": 4.512}, "sites": [["Sr", "2c", "1/3", "2/3", 0], ["Au", "3f", 0.2071, 0, 0], ["Au", "3g", 0.6793, 0, 0.5], ["Ge", "3g", 0.3534, 0, 0.5]], "relaxed_in": "r²SCAN", "starting_structure": "a calculated one from the Alexandria database"}, "ground_state": {"method": "r²SCAN", "program": "dft", "energy_above_hull_meV_per_atom": 23, "magnetic_order": "none"}, "notes_on_the_results": {"notes": ["The parameters are for atoms at rest. Velocities are for the γ ray of 77.3 keV. The splitting has the sign of eQVzz, for the ground level's tabulated quadrupole moment Q of +547 mb (Stone, IAEA, INDC(NDS)-0833, 2021). A site's number counts its element's sites in the structure's order.", "At Au1 the isomer shift comes out as +3.16 mm/s.", "At Au2 the isomer shift comes out as +2.86 mm/s.", "By Löwdin's projections in the DFT code, Au1's d orbitals hold 9.66 electrons, and dxy + dx²−y² − (dxz + dyz)/2 − dz² is −0.08, with z along the axis of Vzz; Au2's d orbitals hold 9.64 electrons, and dxy + dx²−y² − (dxz + dyz)/2 − dz² is −0.08, with z along the axis of Vzz. These counts move charge from anions to cations, so they compare only between sites with like neighbours, and to about 0.03 electron. A positive imbalance makes Vzz more positive, but uneven p orbitals, which aren't counted, often outweigh it.", "The isomer shift is against a source in Pt, from the density at the nucleus by a straight line that is fitted to the measured shifts of 12 sites. It misses those by nearly a fifth of their range, so the shift isn't given as a value."]}, "run_times": {"this_property": ["r²SCAN single point with electric field gradients (11 atoms, 896 k-points): 79 s on 4 vCPUs (Intel Xeon).", "r²SCAN single point with electric field gradients on a coarser k-mesh as a check (11 atoms, 539 k-points): 32 s on 4 vCPUs (Intel Xeon).", "r²SCAN single point (11 atoms, 539 k-points): 51 s on 4 vCPUs (AMD EPYC).", "Together these used 11 vCPU-minutes."]}}